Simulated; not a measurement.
{"title": "SiF₂ leaving (*Si)₂SiF₂, on Si(100)-(2×1), with one F on each dimer atom (after 1 F₂)", "sort": "desorption of a product", "process": "chemical etching, by neutral molecules or atoms in a vacuum, with no ions, light or solvent", "equation": "(*Si)₂SiF₂ → the surface without it + SiF₂(g)", "notation": "A star marks an atom that is bound to the rest of the solid, a dot a dangling bond, and (g) one molecule or atom in the gas.", "surface": "Si(100)-(2×1), with one F on each dimer atom. The surface had already been through (*Si)₂(*SiF)SiF + F₂(g) → (*Si)₂SiF₂ + *SiF₂. Each earlier step gave the lowest such product that a search found, whatever its barrier.", "series": [{"series": "A surface atom desorbs with its end groups (the surface: Si(100)-(2×1), with one F on each dimer atom; the site: 1; the atom's end groups: F₂; the atom's bonds to the solid: 2; the earlier steps: 1 × F₂; what leaves with it: F₂)", "what_changes": "the reacting element", "here": "Si"}, {"series": "A surface atom desorbs with its end groups (the surface: Si(100)-(2×1), with one F on each dimer atom; the site: 1; the atom's end groups: F₂; the atom's bonds to the solid: 2; the earlier steps: 1 × F₂; what leaves with it: F₂)", "what_changes": "the atom's replaced neighbours", "here": "none"}, {"series": "A surface atom desorbs with its end groups (the atom's end groups: F₂; the atom's bonds to the solid: 2; the earlier steps: 1 × F₂; what leaves with it: F₂)", "what_changes": "the surface and its site", "here": "Si(100)-(2×1), with one F on each dimer atom; site 1; (*Si)₂SiF₂"}, {"series": "A surface atom desorbs with its end groups (the surface: Si(100)-(2×1), with one X on each dimer atom; the site: 1; the atom's end groups: X₂; the atom's bonds to the solid: 2; the earlier steps: 1 × X₂; what leaves with it: X₂)", "what_changes": "the halogen X", "here": "F"}], "method": {"slab": "The slab was cut from the bulk crystal, with 7 atomic layers and an H-capped back. The lowest 2 layers and their H are held. For this record DFT relaxed all but the 32 held atoms of the slab's 82 (Si₅₆H₁₆F₁₀), in a periodic cell of 10.87 by 10.87 Å at 90° (1.18 nm²) that is 25 Å high.", "dft": "Plane-wave PAW DFT, with a cutoff of 570 eV (around which the plane waves fade out), a 2×2 mesh of k-points shifted from Γ by 0.5 and 0.5 of a step, Gaussian smearing of 0.01 eV and a dipole correction. Each gas is one molecule in a box, at the same cutoff. Structures were converged on r²SCAN+rVV10's own forces, to 0.03 eV/Å unless a doubt says otherwise, by our optimiser, in which a learned potential only chooses the next point. Each energy is then a single point with a search for lower electronic states, magnetic ones included. The values in HSE06-D3(BJ), rev-vdW-DF2 and RPBE are such single points on r²SCAN+rVV10's structures, and not those methods' own minima or saddles. RPBE has no dispersion term, so can put a state that dispersion binds, as it does a large adsorbed molecule, far too high.", "search": "Paths were searched with the potential PET-MAD (PET-MAD-S 1.6, learned from r²SCAN without spin), with D3(BJ) added. From 2 choices of reacting atoms it relaxed 80 poses with the bonds half made, tried to climb from 3 of them to saddles, and drove the bonds from 10 other starts, and found 5 paths, repeats included. The choices were of these sorts: directly; with its two neighbours drawn together. 2 of the lowest paths were then tried in DFT. The record gives the lowest, preferring those without side reactions. Each saddle has a negative curvature in DFT, and was followed down on both sides. A lower path, or another reaction altogether, may exist. Beside those counts, a second search from 23 new starts, with another learned potential, offered DFT two further paths. The path that is given came from it. The lowest product was also sought by a second search, from new starts.", "clusters": "A value “on a cluster” is the slab's in HSE06-D3(BJ), plus the named method's less HSE06-D3(BJ)'s on H18F2Si12, which is cut from each structure around the reacting atoms, with H on its 18 cut bonds. A gas is its own cluster. Those runs are the DFT code's, all-electron and scalar-relativistic, with the functionals in x2c-TZVPPall with added diffuse functions, and with no counterpoise correction. Whatever the cluster leaves out, such as most of a molecule's binding by dispersion, stays the hybrid's. As a test of the cut, the change from r²SCAN+rVV10 to HSE06-D3(BJ) in the barrier differs by 0.01 eV between cluster and slab, or 0% of that value.", "zero_point_terms": "They are harmonic, from the vibrations of 11 atoms at and around the reacting bonds, with all the others held."}, "known_errors": ["Against seven measured activation energies of eliminations from silanes, halodisilanes and germanes in the gas, r²SCAN+rVV10 with zero-point terms was off by 0.18 eV on average (8%), and missed our mark on the changes between like reactions (0.28 eV off, or about 100% of their mean size). On those molecules ωB97M-V (7%) and CCSD(T) (5%) met our marks. Taking SiF₂, SiCl₂, GeCl₂ or GeBr₂ out of a whole dimer on a perfect (100) terrace needed about twice the energy that their measured desorption temperatures imply (2.1 eV or 93% more, for an assumed prefactor of 10¹⁴ per second), which missed our mark, so a real face probably loses them by another route.", "In a random 44 steps with a whole barrier, a harder search from another seed moved that by a mean 0.04 eV (3%), and lowered no highest saddle by over 0.05 eV, but in two it found only a barrier 0.3 or 0.5 eV (5 or 48%) higher. Of eight with a partial or stray path, it lowered one by 1.05 eV (75% of those barriers' mean). Of 11 with no barrier, it gave a saddle in one. ", "Energies are electronic ones, extrapolated to no smearing, with no zero-point, thermal or entropy terms and no spin–orbit coupling. They hold for this slab and coverage, and the slab's size wasn't varied for this case.", "A surface that earlier steps prepared may not be in its lowest form. "], "doubts": ["Some of these results are doubtful; see the notes after them."], "reacting_bonds": {"mechanism_searched": "The reacting Si atom and its F₂ are drawn away from every atom that holds them.", "site_and_mechanism": "with its two neighbours drawn together", "bonds_to_break": ["Si49–Si41", "Si49–Si48"], "pairs_that_the_search_drew_together": ["Si41–Si48"]}, "outcome": "One saddle was found on the path. The step's largest rise is from the surface before the step to the products apart.", "values": [{"quantity": "barrier", "definition": "The energy of the saddle less that of the surface before the step.", "eV": {"r²SCAN+rVV10": 2.97, "HSE06-D3(BJ)": 2.91, "rev-vdW-DF2": 2.37, "RPBE": 2.19, "ωB97M-V on a cluster": 2.73}, "agreement": "The slab's 3 methods with dispersion span 0.60 eV, or 20% of r²SCAN+rVV10's value.", "zero_point_term_to_add_eV": {"r²SCAN+rVV10": -0.1}}, {"quantity": "reverse barrier", "definition": "The energy of the saddle less that of the path's end.", "eV": {"r²SCAN+rVV10": 0.15, "HSE06-D3(BJ)": 0.13, "rev-vdW-DF2": 0.14, "RPBE": 0.11, "ωB97M-V on a cluster": 0.16}, "agreement": "The slab's 3 methods with dispersion span 0.02 eV, or 13% of r²SCAN+rVV10's value.", "zero_point_term_to_add_eV": {"r²SCAN+rVV10": -0.01}}, {"quantity": "largest rise", "definition": "Each method's own largest rise from one state to a later one, between the reactants and the products, among the states that it calculated. In r²SCAN+rVV10 it's from the surface before the step to the products apart.", "eV": {"r²SCAN+rVV10": 3.32, "HSE06-D3(BJ)": 3.28, "rev-vdW-DF2": 2.65, "RPBE": 2.19, "ωB97M-V on a cluster": 3.06}, "agreement": "The slab's 3 methods with dispersion span 0.67 eV, or 20% of r²SCAN+rVV10's value.", "zero_point_term_to_add_eV": {"r²SCAN+rVV10": -0.11}}, {"quantity": "reaction energy", "definition": "The energy of the products apart less that of the surface before the step. It's negative where the step releases energy. The surface after is the lowest of 2 relaxed forms.", "eV": {"r²SCAN+rVV10": 3.32, "HSE06-D3(BJ)": 3.28, "rev-vdW-DF2": 2.65, "RPBE": 1.97, "ωB97M-V on a cluster": 3.06}, "agreement": "The slab's 3 methods with dispersion agree on the sign, and span 0.67 eV, or 20% of r²SCAN+rVV10's value. RPBE, without dispersion, has the same sign as r²SCAN+rVV10.", "zero_point_term_to_add_eV": {"r²SCAN+rVV10": -0.11}}, {"quantity": "reaction energy before anything leaves", "definition": "The energy of the path's end less that of the surface before the step.", "eV": {"r²SCAN+rVV10": 2.82, "HSE06-D3(BJ)": 2.78, "rev-vdW-DF2": 2.23, "RPBE": 2.08, "ωB97M-V on a cluster": 2.57}, "agreement": "The slab's 3 methods with dispersion agree on the sign, and span 0.59 eV, or 21% of r²SCAN+rVV10's value. RPBE, without dispersion, has the same sign as r²SCAN+rVV10.", "zero_point_term_to_add_eV": {"r²SCAN+rVV10": -0.09}}, {"quantity": "desorption energy of what leaves", "definition": "The energy of the products apart less that of the path's end. It includes the surface's relaxation afterwards, and no barrier to it was searched for.", "eV": {"r²SCAN+rVV10": 0.5, "HSE06-D3(BJ)": 0.5, "rev-vdW-DF2": 0.42, "RPBE": -0.12, "ωB97M-V on a cluster": 0.49}, "agreement": "The slab's 3 methods with dispersion agree on the sign, and span 0.08 eV, or 16% of r²SCAN+rVV10's value. RPBE, without dispersion, has the opposite sign to r²SCAN+rVV10.", "zero_point_term_to_add_eV": {"r²SCAN+rVV10": -0.02}}], "rate_constants": {"about": "log₁₀ of rates in s⁻¹ over one saddle at one site, by harmonic transition-state theory. Each takes its method's energies, and r²SCAN+rVV10's quantum vibrations of the atoms that the zero-point terms cover, with those under 50 cm⁻¹ raised to that. The spread is that of the methods with dispersion. It isn't the whole error, since tunnelling, other paths, anharmonic motion and the other atoms' entropy are left out. None is given where a barrier is too low for the theory, or from a molecule that the method binds by under 3kT. They haven't been checked against measurements, and aren't rates of growth or etching.", "tables": [{"of": "From the surface before the step over the saddle. The products lie above this saddle, so the whole step can be far slower.", "rates": [{"celsius": 25, "log10_per_second": {"r²SCAN+rVV10": -34.3, "HSE06-D3(BJ)": -33.3, "rev-vdW-DF2": -24.2, "RPBE": -21.1, "ωB97M-V on a cluster": -30.2}, "spread_in_decades": 10.1}, {"celsius": 250, "log10_per_second": {"r²SCAN+rVV10": -13.0, "HSE06-D3(BJ)": -12.4, "rev-vdW-DF2": -7.2, "RPBE": -5.4, "ωB97M-V on a cluster": -10.6}, "spread_in_decades": 5.8}, {"celsius": 600, "log10_per_second": {"r²SCAN+rVV10": -1.6, "HSE06-D3(BJ)": -1.2, "rev-vdW-DF2": 1.9, "RPBE": 2.9, "ωB97M-V on a cluster": -0.2}, "spread_in_decades": 3.5}]}, {"of": "Backwards from the path's end over the saddle.", "rates": [{"celsius": 25, "log10_per_second": {"r²SCAN+rVV10": 10.1, "HSE06-D3(BJ)": 10.4, "rev-vdW-DF2": 10.3, "RPBE": null, "ωB97M-V on a cluster": 10.0}, "spread_in_decades": 0.4}, {"celsius": 250, "log10_per_second": {"r²SCAN+rVV10": 11.2, "HSE06-D3(BJ)": 11.4, "rev-vdW-DF2": 11.3, "RPBE": null, "ωB97M-V on a cluster": 11.1}, "spread_in_decades": 0.3}, {"celsius": 600, "log10_per_second": {"r²SCAN+rVV10": 11.8, "HSE06-D3(BJ)": 11.9, "rev-vdW-DF2": 11.9, "RPBE": null, "ωB97M-V on a cluster": 11.7}, "spread_in_decades": 0.2}]}]}, "notes": ["A separate search over sites and conformers found no product of this equation alone that lies more than 0.05 eV below this path's."], "states": {"about": "All of these are r²SCAN+rVV10's, unless a key names another method. An atom's number is its place in the cell, and a bonded neighbour is any atom within about 1.3 times the sum of the covalent radii, which at a saddle can be a mere contact. Energies count from the surface before the step, with any arriving gas far away. An imaginary wavenumber is from DFT's curvature along a direction that the optimiser's model gave, so its size is a lower limit. Bader's charges are left out where their basins were doubtful, and on a slab with covalent bonds between like atoms, where their signs can mislead. Löwdin's are on another scale, and are too positive by the electrons that their orbitals miss, as their mean shows. A slab's gap and edges are those of the whole thin slab at its k-points, surface states and underside included, so they aren't the material's own. Those points omit Γ, so they can overstate even the slab's gap, and serve only to compare states. Where a molecule has no bound empty level, its LUMO is a state of its box. The dipole is the whole cell's, and is positive where its positive end is on top.", "in_order": [{"state": "the surface before the step", "is": "a minimum", "energy_eV": 0.0, "lengths_Å": {"Si49–Si41": 2.35, "Si49–Si48": 2.35, "Si41–Si48": 3.92}, "bonded_neighbours_Å": {"Si41": "Si49 2.35, Si37 2.35, Si50 2.36, Si34 2.37", "Si48": "Si49 2.35, Si36 2.35, Si56 2.36, Si33 2.37", "Si49": "F81 1.58, F73 1.60, Si48 2.35, Si41 2.35"}, "loewdin_charges_e": {"Si41": -0.11, "Si48": -0.11, "Si49": 1.25, "mean of all atoms": 0.04}, "gap_eV": {"r²SCAN+rVV10": 1.44, "HSE06-D3(BJ)": 1.9}, "band_edges_from_the_vacuum_eV": {"r²SCAN+rVV10": {"highest_filled": -6.73, "lowest_empty": -5.29}, "HSE06-D3(BJ)": {"highest_filled": -7.11, "lowest_empty": -5.21}}, "dipole_e_Å": -1.02}, {"state": "the path's start", "is": "a minimum", "energy_eV": 0.0, "lengths_Å": {"Si49–Si41": 2.35, "Si49–Si48": 2.35, "Si41–Si48": 3.92}}, {"state": "the saddle", "is": "a saddle", "energy_eV": 2.97, "lengths_Å": {"Si49–Si41": 4.27, "Si49–Si48": 3.98, "Si41–Si48": 3.07}, "imaginary_wavenumber_per_cm": 53, "bonded_neighbours_Å": {"Si41": "Si37 2.36, Si34 2.38, Si50 2.46", "Si48": "Si36 2.35, Si33 2.38, Si56 2.46", "Si49": "F81 1.60, F73 1.62"}, "loewdin_charges_e": {"Si41": -0.03, "Si48": 0.03, "Si49": 1.1, "mean of all atoms": 0.04}, "gap_eV": {"r²SCAN+rVV10": 0.91, "HSE06-D3(BJ)": 1.32}, "dipole_e_Å": -0.73}, {"state": "the path's end", "is": "a minimum", "energy_eV": 2.82, "lengths_Å": {"Si49–Si41": 5.29, "Si49–Si48": 4.14, "Si41–Si48": 3.01}, "bonded_neighbours_Å": {"Si41": "Si37 2.36, Si34 2.38, Si50 2.46", "Si48": "Si36 2.36, Si33 2.38, Si56 2.46", "Si49": "F81 1.60, F73 1.63"}, "loewdin_charges_e": {"Si41": 0.01, "Si48": 0.04, "Si49": 1.1, "mean of all atoms": 0.04}, "gap_eV": {"r²SCAN+rVV10": 0.95, "HSE06-D3(BJ)": 1.36}, "dipole_e_Å": -0.75}, {"state": "the surface after the step", "is": "a minimum", "lengths_Å": {"Si41–Si48": 3.04}, "bonded_neighbours_Å": {"Si41": "Si37 2.36, Si34 2.38, Si50 2.46", "Si48": "Si36 2.36, Si33 2.38, Si56 2.46"}, "loewdin_charges_e": {"Si41": 0.01, "Si48": 0.01, "mean of all atoms": 0.04}, "gap_eV": {"r²SCAN+rVV10": 0.93, "HSE06-D3(BJ)": 1.34}, "band_edges_from_the_vacuum_eV": {"r²SCAN+rVV10": {"highest_filled": -6.67, "lowest_empty": -5.74}, "HSE06-D3(BJ)": {"highest_filled": -7.03, "lowest_empty": -5.69}}, "dipole_e_Å": -0.92}, {"state": "the leaving gas", "is": "a molecule of SiF₂", "bonded_neighbours_Å": {"Si49": "F73 1.60, F81 1.60"}, "loewdin_charges_e": {"Si49": 1.11, "mean of all atoms": 0.06}, "homo_lumo_gap_eV": {"r²SCAN+rVV10": 4.47, "HSE06-D3(BJ)": 5.38}}]}, "structures": {"about": "Positions in Å of the reacting groups and the atoms that hold them, with the vacuum along +z. The minima and saddles are r²SCAN+rVV10's. The slab is periodic in its plane, so two bonded atoms may be printed a cell apart.", "the path's start": "Si33 -0.03 5.43 12.44; Si34 2.73 8.18 12.44; Si36 2.75 2.75 12.30; Si37 5.41 5.41 12.30; Si41 4.14 6.78 13.72; Si48 1.37 4.01 13.72; Si49 2.58 5.57 14.99; Si50 5.95 7.67 14.95; Si56 0.49 2.20 14.95; F73 1.50 6.65 15.45; F81 3.17 4.98 16.33", "the saddle": "Si33 0.02 5.47 12.48; Si34 2.69 8.12 12.47; Si36 2.77 2.78 12.27; Si37 5.37 5.39 12.27; Si41 3.84 6.45 13.72; Si48 1.68 4.28 13.71; Si49 1.62 5.93 17.33; Si50 5.73 7.48 14.91; Si56 0.65 2.41 14.92; F73 0.52 5.72 16.16; F81 2.24 4.46 17.37", "the path's end": "Si33 0.02 5.47 12.48; Si34 2.69 8.12 12.47; Si36 2.77 2.79 12.26; Si37 5.37 5.39 12.27; Si41 3.83 6.45 13.72; Si48 1.70 4.31 13.70; Si49 0.37 5.18 17.52; Si50 5.72 7.48 14.91; Si56 0.69 2.42 14.89; F73 -0.16 5.44 16.01; F81 1.94 5.11 17.19"}, "notes_on_the_results": {"doubts": ["At the saddle none of the step's own bonds is clearly forming or breaking: each is either well beyond a bond's length or little changed by the unstable mode, in which Si49 moves most. So it's either a very loose saddle or that of another motion on the way, such as a group's turning. Values that rest on it are this path's, and a better path may lie lower."]}, "run_times": ["search for the lowest product with the learned potential PET-MAD and D3(BJ), 2 runs (82 atoms): 71 to 282 s each on 16 vCPUs (AMD EPYC, Intel Xeon).", "r²SCAN+rVV10 relaxation, with the learned potential PET-MAD choosing the steps, 7 runs (79 to 82 atoms): 31 to 85 s each on 16 vCPUs (AMD EPYC).", "r²SCAN+rVV10 single point, with a search for lower electronic states, 11 runs (79 to 82 atoms): 46 to 160 s each on 16 vCPUs (AMD EPYC).", "r²SCAN+rVV10 relaxation of a molecule in the DFT code, with the learned potential PET-MAD choosing the steps, 2 runs (2 to 3 atoms): 16 s each on 8 vCPUs (AMD EPYC).", "r²SCAN+rVV10 single point of a molecule in the DFT code, with a search for lower electronic states, 2 runs (2 to 3 atoms): 18 to 24 s each on 8 vCPUs (AMD EPYC).", "relaxations with the learned potential PET-MAD and D3(BJ) (82 atoms): 104 s on 8 vCPUs (Intel Xeon).", "search for the step's paths with the learned potential PET-MAD and D3(BJ) (82 atoms): 320 s on 16 vCPUs (AMD EPYC).", "starts for a second search with the learned potential PET-MAD and D3(BJ) (82 atoms): 134 s on 8 vCPUs (AMD EPYC).", "searches for saddles and their ends with a learned potential, and not DFT (82 atoms): 83 s on one shared H100.", "single points on a second search's paths with the learned potential PET-MAD and D3(BJ) (82 atoms): 54 s on 4 vCPUs (AMD EPYC).", "r²SCAN+rVV10 search for saddles and their ends in the DFT code, with the learned potential PET-MAD choosing the steps (82 atoms): 5,465 s on 16 vCPUs (AMD EPYC).", "first guesses at the step's saddles with the learned potential PET-MAD and D3(BJ) (82 atoms): 187 s on 16 vCPUs (AMD EPYC).", "relaxations with a learned potential, and not DFT (79 atoms): 2 s on one shared H100.", "checks of the proposed structures with the learned potential PET-MAD and D3(BJ) (82 atoms): 23 s on 8 vCPUs (AMD EPYC).", "rev-vdW-DF2 single point of a molecule in the DFT code, with a search for lower electronic states (3 atoms): 10 s on 8 vCPUs (AMD EPYC).", "RPBE single point of a molecule in the DFT code, with a search for lower electronic states (3 atoms): 6 s on 8 vCPUs (AMD EPYC).", "HSE06-D3(BJ) single point of a molecule in the DFT code, with a search for lower electronic states (3 atoms): 11 s on 8 vCPUs (AMD EPYC).", "rev-vdW-DF2 single point, with a search for lower electronic states (82 atoms): 32 s on 16 vCPUs (AMD EPYC).", "RPBE single point, with a search for lower electronic states (82 atoms): 34 s on 16 vCPUs (AMD EPYC).", "HSE06-D3(BJ) single point, with a search for lower electronic states (82 atoms): 24 s on one H200.", "rev-vdW-DF2 single points on 3 structures in the DFT code, with a search for lower electronic states (82 atoms): 152 s on 16 vCPUs (AMD EPYC).", "RPBE single points on 3 structures in the DFT code, with a search for lower electronic states (82 atoms): 118 s on 16 vCPUs (AMD EPYC).", "HSE06-D3(BJ) single points on 3 structures in the DFT code, with a search for lower electronic states (82 atoms): 47 s on one H200.", "r²SCAN+rVV10 force constants by finite differences in the DFT code, 4 runs (79 to 82 atoms): 266 to 416 s each on 16 vCPUs (AMD EPYC).", "r²SCAN+rVV10 force constants by finite differences in the DFT code (3 atoms): 38 s on 8 vCPUs (AMD EPYC).", "single points of a molecule or a capped cluster in HSE06-D3(BJ), ωB97M-V, r²SCAN+rVV10, in a triple-zeta basis, in the DFT code, 5 runs (3 to 32 atoms): 4 to 45 s each on 8 vCPUs (AMD EPYC)."]}